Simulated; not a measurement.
{"formula": "Ga4GeSb2Te", "space_group": "I-42m", "property": "point defect", "of": {"defect": "C on Sb's site"}, "method": {"name": "DD-RSH-CAM supercell at one k-point, with the atoms held where r²SCAN+rVV10 left them after a search in PBEsol, and corrected for its size", "program": "VASP 6.6.1, with our DFT code for the band gap and the permittivities, and pydefect 0.10.1 for the correction", "known_error": "Four deep acceptors' levels were 0.4 to 1.2 eV deeper than measured."}, "notes": ["Charges from +1 to −1 were calculated, in a supercell of 48 atoms whose images lie 11.3 Å apart. There, at one mean-value k-point, away from Γ, VASP relaxed eight defect structures with PBEsol, and then, with r²SCAN+rVV10, the best at each charge that the defect held. A relaxation stops, often at its first step in the second functional, once it is predicted to gain under 4 meV more in the first or 8 meV in the second, and that gain is counted. One that runs out of steps may have up to 50 meV left. The size correction (after Kumagai and Oba) uses a static permittivity of 16.1 to 16.5 by axis.", "Only the nearest neighbours are listed, so longer bonds may be left out.", "A shallow level's depth isn't the hybrid's own, since the model takes its mass and permittivity from the study in r²SCAN.", "The remaining notes are on the crystal's structure and ground state.", "The ground state's two gaps alone don't show whether spin–orbit coupling has inverted the bands.", "Without spin–orbit coupling, a narrow gap in r²SCAN+rVV10 of a compound of Sb, Te, Hg or Tl can be too wide as well as too narrow.", "With spin–orbit coupling a gap in r²SCAN+rVV10 is usually too narrow, unless the bands are inverted, so it needn't be nearer the real one than the gap without."], "caution": "Some of these results are doubtful; see the notes after them.", "structure": {"cell": {"a": 6.022, "c": 12.047}, "sites": [["Ga", "8i", 0.228, 0.228, 0.1223], ["Ge", "2a", 0, 0, 0], ["Sb", "4d", 0, 0.5, 0.25], ["Te", "2b", 0, 0, 0.5]], "relaxed_in": "r²SCAN+rVV10", "starting_structure": "a calculated one, made by putting other elements into a structure from the Materials Project or the Crystallography Open Database and relaxing it with the learned potential PET-OMat"}, "values": {"host_band_gap_eV": 0.92, "stable_charges": [0, -1], "transition_levels": [{"charges": "0/-1", "above_valence_band_eV": 0.01, "below_conduction_band_eV": 0.91, "kind": "shallow acceptor"}]}, "ground_state": {"method": "r²SCAN+rVV10", "program": "our DFT code", "energy_above_hull_meV_per_atom": 5, "magnetic_order": "none"}, "notes_on_the_results": {"notes": ["VASP then ran DD-RSH-CAM on two of the defect's structures and on the perfect cell, with the atoms held. Those are the states that were stable in r²SCAN or might become so, and the hybrid hasn't tested any other charge. The valence-band top is the perfect cell's highest level, moved by r²SCAN's step from its k-point to the true top, and the gap of 0.9 eV is DD-RSH-CAM's by our DFT code. These values leave out spin–orbit coupling, which narrows the ground state's gap by 0.19 eV. DD-RSH-CAM's share of exact exchange falls from 100% at short range to 7% at long range, which is the inverse of the crystal's electronic permittivity, and is half way between at 0.4 Å.", "As the Fermi level rises through the gap, the defect's charge goes from 0 to −1. (0/−1) is shallow: no deeper state of its hole was found, and a hydrogen-like model with a calculated band mass of 0.26 free-electron masses binds it by roughly 0.013 eV. No positive state was found to be stable in the gap.", "Counting from the valence-band top, the study from r²SCAN+rVV10's energies, in HSE06's gap of 0.9 eV, has (0/−1) shallow, about 0.013 eV from the valence-band top by a hydrogen-like model.", "At a charge of −1, it has 4 Ga at 2.07 Å, where Sb had 4 Ga at 2.63 Å.", "In DD-RSH-CAM some of the charge is in a band at a charge of 0, so that state is left out.", "These further numbers aren't settled. A state at a charge of 0 isn't counted, since some of the charge is in a band. If it is counted, then by DD-RSH-CAM's own states, at 0 and −1, (0/−1) lies 0.18 eV inside the valence band. The energy of so spread a hole depends on the cell. At its one k-point, the perfect crystal's highest filled level lies 0.48 eV below the valence-band top, and the hole gains up to 0.12 eV by exchange with itself."]}, "run_times": {"this_property": ["Our DFT code, r²SCAN DFPT permittivity and Born charges with their ground state (8 atoms, 200 k-points, further k-points of its own for the field's response): 1.9 min on 4 vCPUs (AMD EPYC 9R05).", "Our DFT code, RPA@r²SCAN dielectric matrix at one q-point with its ground state (8 atoms, 4 k-points, 911 empty bands, 150 eV screening cutoff): 13 s on 16 vCPUs (AMD EPYC).", "Our DFT code, DD-RSH-CAM single point (8 atoms, 75 k-points): 29 s on 16 vCPUs (AMD EPYC).", "Our DFT code, DD-RSH-CAM's screened stand-in single point with band energies (8 atoms, 75 k-points, bands at 2 k-points): 46 s on 16 vCPUs (AMD EPYC).", "Our DFT code, r²SCAN single point, 2 runs (8 atoms): 8 s (75 k-points) and 9 s (200 k-points) on 4 vCPUs (Intel Xeon).", "Our DFT code, r²SCAN single point with band energies, 3 runs (8 atoms, 5×5×5 k-mesh): from 9 s (bands at 4 k-points) to 20 s (bands at 70 k-points) on 4 vCPUs (Intel Xeon), summing to 39 s.", "Our DFT code, HSE06 single point with band energies (8 atoms, 75 k-points, bands at 1 k-point): 53 s on 16 vCPUs (AMD EPYC).", "Our DFT code, r²SCAN DFPT Γ-point phonons, permittivity and Born charges with their ground state (8 atoms, 200 k-points, further k-points of its own for the field's response): 2.4 min on 16 vCPUs (Intel Xeon).", "pydefect, finite-size charge corrections, 8 runs: 2 to 3 s each on 4 vCPUs (AMD EPYC), summing to 19 s.", "Its runs, timed or not, include those on the perfect crystal, and the semilocal search for the defect's structures."]}}